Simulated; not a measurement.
{"formula": "Tl2WCl6", "space_group": "I4/mmm", "property": "electric field gradients and quadrupole couplings", "method": {"name": "r²SCAN+U+rVV10 (U = 3 eV on W)", "program": "dft", "known_error": "In our tests on 74 crystals, none a known magnet or with a U, 83 quadrupole couplings lay typically 10% from the measured ones, but small ones can be far off, and in four salts with nearly degenerate d orbitals Fe's Mössbauer splittings were mostly 1.6 to 3 times too large."}, "notes": ["The gradients are for atoms at rest. Vzz is the tensor's principal value of largest size. A coupling is the size of eQVzz/h, for the isotope's tabulated quadrupole moment Q (Stone, IAEA, INDC(NDS)-0833, 2021). A site's number counts its element's sites in the structure's order.", "Spin–orbit coupling is left out, which can move the gradients at and beside Tl and W. In our tests it moved some heavy elements' by next to nothing, and Bi's in Bi₂Se₃ by over half.", "We haven't compared a gradient at Tl and W with measurement, so the known error doesn't cover it.", "The gradients are those of the magnetic state, whose order, uneven filling of the orbitals or slight distortion can give a site a gradient or an asymmetry that the structure's symmetry forbids. Where it makes a site's atoms differ, the largest is given. An NQR line leaves out the hyperfine field of that order, which would split it.", "The remaining notes are on the crystal's structure and ground state.", "The magnetic orders were compared without spin–orbit coupling, which is strong on W, and can change which is lowest.", "r²SCAN+U+rVV10 can choose the wrong magnetic order, or give one to a crystal that really has none.", "With a U, an order of the d orbitals can distort a crystal far more than it really does."], "caution": "The crystal's structure or ground state is in some doubt; see the notes after the results.", "structure": {"cell": {"a": 6.8, "c": 10.164}, "sites": [["Tl", "4d", 0, 0.5, 0.25], ["W", "2a", 0, 0, 0], ["Cl", "4e", 0, 0, 0.239], ["Cl", "8h", 0.2467, 0.2467, 0]], "relaxed_in": "r²SCAN+U+rVV10 (U = 3 eV on W)", "starting_structure": "a calculated one from the Materials Project"}, "values": {"sites": {"Tl": {"Vzz_1e21_V_per_m2": 3.13, "asymmetry": 0.01}, "W": {"Vzz_1e21_V_per_m2": -25.9, "asymmetry": 0.0}, "Cl1": {"Vzz_1e21_V_per_m2": 10.4, "asymmetry": 0.0, "Vzz_axis": "along c (towards a neighbouring W)", "isotope": "35Cl", "quadrupole_coupling_size_MHz": 20.6, "highest_NQR_line_MHz": 10.3}, "Cl2": {"Vzz_1e21_V_per_m2": 9.85, "asymmetry": 0.5, "Vzz_axis": "at right angles to c (towards a neighbouring W)", "isotope": "35Cl", "quadrupole_coupling_size_MHz": 19.5, "highest_NQR_line_MHz": 10.1}}}, "ground_state": {"method": "r²SCAN+U+rVV10", "program": "dft", "energy_above_hull_meV_per_atom": 0, "magnetic_order": "antiferromagnetic"}, "notes_on_the_results": {"notes": ["By Löwdin's projections, Cl1's p orbital along the axis of Vzz holds 1.69 electrons, and the two across it 1.86 each on average; Cl2's p orbital along the axis of Vzz holds 1.68 electrons, and the two across it 1.84 each on average. These counts move charge from anions to cations, so they compare only between sites with like neighbours, and to about 0.03 electron. In our tests an imbalance of under 0.2 electron followed the gradient poorly.", "The remaining notes are on the crystal's structure and ground state.", "The crystal's relaxation began in space group Fm-3m with 9 atoms in the primitive cell, and didn't keep that symmetry.", "The electrons with a U may settle in several states, and this is the lowest that a search found in this cell.", "The gap in r²SCAN+U+rVV10 may be too narrow, but a U on Mo or W can also open a gap in a crystal that is really a metal."]}, "run_times": {"this_property": ["r²SCAN+U+rVV10 single point with electric field gradients (18 atoms, 108 k-points, spin-polarised): 27 s on 16 vCPUs (AMD EPYC).", "r²SCAN+U+rVV10 single point (18 atoms, 108 k-points, spin-polarised): 32 s on 16 vCPUs (AMD EPYC).", "Together these used 16 vCPU-minutes."]}}